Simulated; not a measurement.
{"material": "amorphous Er₀.₅Mg₀.₅O₀.₉₁N₀.₂₃ on monolayer WSe₂", "family": "amorphous insulators on monolayer channels", "design": {"channel": "WSe2", "host": "Er", "guest": "Mg", "share": 0.5, "nitrogen": 0.2}, "what": "one cell of amorphous Er₀.₅Mg₀.₅O₀.₉₁N₀.₂₃", "formula": "Er26Mg26N12O47", "method": "Quenched from the melt with the learned potential PET-MAD, which also gave the vibrations, and relaxed with its cell in r²SCAN (our DFT code). The gap with vibrations is from one snapshot, so its difference from the gap at rest is noisy. A gap is at Γ. It passes over one filled level for every 20 anions, and up to as many empty ones that are spread over fewer than ten atoms. The optical permittivity is from r²SCAN in VASP.", "check_against_measurements": {"summary": "This method failed its check, against 20 barriers for holes by photoemission on MoS₂ and WS₂ of one or more layers. A change of insulator was 1.31 eV off (root mean square), where 0.5 was allowed and predicting no change gives 1.28. The values were 1.0 eV off, and the worst, one each of TiO₂ and ZnO, 2.5 eV. Three changes of channel on silica were 0.95 eV off, against 0.57. Six conduction edges by internal photoemission were from 0.4 eV too low to 1.4 eV too high. These figures are from before hydrogen was tethered to the anions in the melt. The channel's gap, which the barrier for electrons subtracts, is unchecked, as are the density, the permittivity and the bonds.", "properties": {}}, "known_limit": "Where our DFT code holds a lanthanide's 4f shell in the core, it uses pslibrary's PAW files with an added f projector. That projector was set by agreement with VASP, so a repeat in VASP isn't wholly independent.", "caveats": ["The learned potential treated Er as Y. DFT has Er with its 4f shell in the core, so the edges leave out any 4f levels.", "By our own rule, a cell is partly crystallised if its cations' strongest Bragg peak is over half a perfect crystal's. Glassy ones have 0.15 to 0.4 of it, and some lie between.", "The hybrid's gaps of these glasses can miss those of real films by about 2 eV either way. Silica's is 9.9 eV against a measured 8.9 (Afanas'ev and Stesmans, 2000)."], "quench_ps": 13.8, "partly_crystallised": false, "density_g_cm3": 6.356, "optical_permittivity_zz": 3.916, "gap_ev": {"r2scan": 2.168, "hse06": 2.92, "dielectric_dependent_pbe0": 3.675, "dielectric_dependent_pbe0_with_vibrations": 3.713}, "cations": {"Er": {"anions_around": 5.769, "median_bond_angstrom": 2.265}, "Mg": {"anions_around": 4.308, "median_bond_angstrom": 2.04}}, "largest_force_left_ev_angstrom": 0.035, "structure_from_learned_potential": {"lattice_angstrom": [[11.652, 0.0, 0.0], [0.0, 11.652, 0.0], [0.0, 0.0, 11.652]], "sites_fractional": [["Mg", 0.5577, 0.236, 0.8908], ["O", 0.2879, 0.1752, 0.627], ["Mg", 0.7565, 0.3439, 0.3244], ["Er", 0.8188, 0.7587, 0.0788], ["Er", 0.0192, 0.9157, 0.3182], ["Mg", 0.3602, 0.3881, 0.8362], ["O", 0.2088, 0.5375, 0.3353], ["Er", 0.9693, 0.2413, 0.2083], ["Er", 0.2195, 0.2162, 0.9935], ["O", 0.5472, 0.1604, 0.7408], ["Er", 0.2871, 0.7038, 0.3865], ["O", 0.4463, 0.6755, 0.71], ["Mg", 0.3111, 0.3276, 0.5446], ["Er", 0.7787, 0.115, 0.438], ["Er", 0.3142, 0.9964, 0.5246], ["Er", 0.5898, 0.2933, 0.6025], ["O", 0.4112, 0.8599, 0.411], ["Mg", 0.0853, 0.4115, 0.3863], ["Er", 0.3678, 0.0934, 0.7704], ["O", 0.6206, 0.3844, 0.906], ["O", 0.6971, 0.4321, 0.6832], ["O", 0.1366, 0.7696, 0.2958], ["N", 0.9037, 0.2615, 0.3978], ["Er", 0.0725, 0.4668, 0.9438], ["O", 0.67, 0.6168, 0.9237], ["O", 0.397, 0.7431, 0.1933], ["Er", 0.9305, 0.3204, 0.5773], ["O", 0.9352, 0.9587, 0.7196], ["O", 0.1547, 0.0121, 0.4232], ["N", 0.0324, 0.9033, 0.956], ["O", 0.65, 0.4096, 0.4416], ["O", 0.2422, 0.6756, 0.5762], ["N", 0.7443, 0.3898, 0.156], ["Mg", 0.954, 0.9974, 0.0867], ["Mg", 0.2055, 0.9269, 0.0004], ["Mg", 0.8498, 0.5198, 0.1681], ["O", 0.2975, 0.008, 0.12], ["Mg", 0.8064, 0.8998, 0.6147], ["N", 0.7259, 0.9012, 0.9842], ["O", 0.7064, 0.6338, 0.1658], ["Er", 0.0818, 0.6146, 0.2038], ["O", 0.0594, 0.0667, 0.2036], ["Mg", 0.7588, 0.3539, 0.8161], ["N", 0.1365, 0.3909, 0.5656], ["Mg", 0.0278, 0.7295, 0.9129], ["Er", 0.6093, 0.4903, 0.067], ["Mg", 0.4402, 0.112, 0.0818], ["O", 0.9716, 0.4886, 0.279], ["Mg", 0.8496, 0.1163, 0.7252], ["O", 0.7697, 0.2021, 0.604], ["Er", 0.3029, 0.4123, 0.229], ["O", 0.1842, 0.9411, 0.6735], ["O", 0.6912, 0.696, 0.4277], ["Er", 0.6993, 0.9989, 0.1553], ["O", 0.5978, 0.1348, 0.0191], ["O", 0.2837, 0.7907, 0.9281], ["Mg", 0.5911, 0.0255, 0.6438], ["O", 0.5114, 0.0375, 0.2175], ["Mg", 0.0841, 0.0012, 0.8082], ["N", 0.8526, 0.1361, 0.0839], ["O", 0.6899, 0.1783, 0.2757], ["N", 0.893, 0.9492, 0.4677], ["O", 0.429, 0.5201, 0.9319], ["Er", 0.2243, 0.1233, 0.2741], ["N", 0.4322, 0.4123, 0.6682], ["O", 0.857, 0.7384, 0.8547], ["O", 0.5763, 0.1327, 0.4821], ["Mg", 0.8391, 0.5769, 0.8994], ["O", 0.3723, 0.0914, 0.3802], ["Er", 0.5395, 0.772, 0.5621], ["Er", 0.3008, 0.7956, 0.738], ["Er", 0.7448, 0.5591, 0.545], ["Mg", 0.714, 0.2335, 0.1057], ["N", 0.8639, 0.8847, 0.211], ["O", 0.6747, 0.6877, 0.6711], ["Er", 0.503, 0.2047, 0.3196], ["Mg", 0.7015, 0.0556, 0.9066], ["O", 0.3961, 0.3483, 0.3953], ["Er", 0.6661, 0.7886, 0.8389], ["O", 0.0993, 0.6089, 0.8146], ["Er", 0.3442, 0.6499, 0.033], ["O", 0.458, 0.6196, 0.4534], ["O", 0.1516, 0.2966, 0.2772], ["O", 0.9205, 0.5212, 0.5737], ["Er", 0.5702, 0.6936, 0.2787], ["Mg", 0.9105, 0.243, 0.9523], ["O", 0.3931, 0.2266, 0.9154], ["Er", 0.5598, 0.532, 0.7817], ["O", 0.2111, 0.5276, 0.0866], ["N", 0.4362, 0.9281, 0.6729], ["Mg", 0.8795, 0.9025, 0.8662], ["O", 0.656, 0.9202, 0.5187], ["O", 0.3528, 0.239, 0.1587], ["Mg", 0.3966, 0.9102, 0.2218], ["O", 0.0527, 0.2944, 0.035], ["Mg", 0.5051, 0.4725, 0.3874], ["O", 0.2191, 0.063, 0.8909], ["Mg", 0.7705, 0.8424, 0.3731], ["O", 0.7162, 0.9642, 0.751], ["Er", 0.0916, 0.5648, 0.6313], ["Mg", 0.5447, 0.973, 0.3894], ["Er", 0.0399, 0.0282, 0.5738], ["O", 0.8984, 0.4178, 0.8773], ["O", 0.7805, 0.1944, 0.8533], ["O", 0.4801, 0.5088, 0.2173], ["Mg", 0.376, 0.5652, 0.601], ["O", 0.1986, 0.3453, 0.8514], ["N", 0.0105, 0.1796, 0.6922], ["N", 0.9562, 0.6123, 0.0459], ["O", 0.6297, 0.869, 0.2806], ["Mg", 0.1531, 0.271, 0.7004]]}, "structure_after_r2scan": {"lattice_angstrom": [[11.632, 0.004, 0.007], [0.004, 11.552, -0.091], [0.007, -0.091, 11.472]], "sites_fractional": [["Mg", 0.5581, 0.2345, 0.8921], ["O", 0.2853, 0.1745, 0.63], ["Mg", 0.7575, 0.3435, 0.3214], ["Er", 0.8168, 0.7577, 0.0816], ["Er", 0.0182, 0.9166, 0.3203], ["Mg", 0.3646, 0.3897, 0.8353], ["O", 0.2099, 0.5382, 0.334], ["Er", 0.9746, 0.2384, 0.2078], ["Er", 0.2235, 0.2233, 0.994], ["O", 0.5453, 0.1615, 0.7382], ["Er", 0.285, 0.7046, 0.3853], ["O", 0.4434, 0.6769, 0.7089], ["Mg", 0.3129, 0.325, 0.5439], ["Er", 0.7812, 0.1194, 0.4376], ["Er", 0.3108, 0.9969, 0.5241], ["Er", 0.5914, 0.294, 0.6029], ["O", 0.4071, 0.8634, 0.4106], ["Mg", 0.0873, 0.4118, 0.3862], ["Er", 0.3673, 0.0948, 0.7705], ["O", 0.6151, 0.3863, 0.902], ["O", 0.6969, 0.4347, 0.6827], ["O", 0.1304, 0.7674, 0.2994], ["N", 0.9054, 0.261, 0.3968], ["Er", 0.0726, 0.4653, 0.9431], ["O", 0.6746, 0.6157, 0.9215], ["O", 0.3937, 0.7377, 0.1954], ["Er", 0.932, 0.3233, 0.5772], ["O", 0.9356, 0.9617, 0.7211], ["O", 0.1537, 0.0131, 0.4232], ["N", 0.0347, 0.9037, 0.9561], ["O", 0.6511, 0.4078, 0.4428], ["O", 0.2394, 0.6786, 0.5753], ["N", 0.7415, 0.3908, 0.1518], ["Mg", 0.9546, 0.9952, 0.0888], ["Mg", 0.2064, 0.9273, 0.0018], ["Mg", 0.8503, 0.5187, 0.1654], ["O", 0.2986, 0.0026, 0.1259], ["Mg", 0.8069, 0.901, 0.6154], ["N", 0.7259, 0.8986, 0.9877], ["O", 0.7051, 0.6351, 0.1641], ["Er", 0.0827, 0.6112, 0.2039], ["O", 0.0599, 0.0653, 0.2068], ["Mg", 0.7567, 0.3546, 0.8166], ["N", 0.1383, 0.3944, 0.5664], ["Mg", 0.0308, 0.7291, 0.9133], ["Er", 0.6092, 0.4928, 0.0643], ["Mg", 0.439, 0.1071, 0.084], ["O", 0.9728, 0.4877, 0.277], ["Mg", 0.8496, 0.1195, 0.725], ["O", 0.772, 0.208, 0.604], ["Er", 0.3059, 0.4113, 0.2302], ["O", 0.1822, 0.9408, 0.6727], ["O", 0.6871, 0.6906, 0.4268], ["Er", 0.6989, 0.9977, 0.1581], ["O", 0.596, 0.1313, 0.0207], ["O", 0.2819, 0.7883, 0.9267], ["Mg", 0.5893, 0.0231, 0.6447], ["O", 0.5105, 0.0372, 0.223], ["Mg", 0.0853, 0.0038, 0.8109], ["N", 0.8555, 0.1354, 0.0837], ["O", 0.6899, 0.1771, 0.276], ["N", 0.8931, 0.9537, 0.4696], ["O", 0.4317, 0.526, 0.9311], ["Er", 0.2256, 0.1215, 0.2739], ["N", 0.4346, 0.4126, 0.6649], ["O", 0.8589, 0.739, 0.8468], ["O", 0.5799, 0.1337, 0.482], ["Mg", 0.8436, 0.577, 0.8946], ["O", 0.368, 0.1027, 0.3893], ["Er", 0.5374, 0.7691, 0.563], ["Er", 0.3002, 0.7973, 0.7356], ["Er", 0.7439, 0.5565, 0.5448], ["Mg", 0.7153, 0.2314, 0.1045], ["N", 0.8619, 0.8852, 0.2133], ["O", 0.6696, 0.683, 0.6698], ["Er", 0.5032, 0.2037, 0.3224], ["Mg", 0.7007, 0.0523, 0.9077], ["O", 0.3965, 0.3505, 0.3922], ["Er", 0.6746, 0.784, 0.8377], ["O", 0.0975, 0.6041, 0.812], ["Er", 0.3402, 0.6488, 0.0321], ["O", 0.4547, 0.6223, 0.4514], ["O", 0.1548, 0.2954, 0.2752], ["O", 0.9194, 0.5219, 0.572], ["Er", 0.5685, 0.6904, 0.2779], ["Mg", 0.9119, 0.2428, 0.9512], ["O", 0.3935, 0.2292, 0.9137], ["Er", 0.5591, 0.535, 0.7793], ["O", 0.2103, 0.526, 0.0848], ["N", 0.434, 0.9282, 0.672], ["Mg", 0.8826, 0.9032, 0.8683], ["O", 0.6557, 0.9154, 0.5192], ["O", 0.3524, 0.2372, 0.1582], ["Mg", 0.3985, 0.9056, 0.2256], ["O", 0.0536, 0.2953, 0.034], ["Mg", 0.5073, 0.473, 0.3873], ["O", 0.2211, 0.067, 0.8944], ["Mg", 0.7674, 0.8402, 0.3747], ["O", 0.7147, 0.9616, 0.752], ["Er", 0.0897, 0.5679, 0.6282], ["Mg", 0.5462, 0.9722, 0.3927], ["Er", 0.0414, 0.03, 0.5761], ["O", 0.9006, 0.4159, 0.8736], ["O", 0.7764, 0.1946, 0.8564], ["O", 0.4826, 0.5061, 0.215], ["Mg", 0.3716, 0.5647, 0.5994], ["O", 0.202, 0.3494, 0.8539], ["N", 0.01, 0.1836, 0.6931], ["N", 0.9568, 0.6134, 0.0447], ["O", 0.6268, 0.8651, 0.2785], ["Mg", 0.1532, 0.2751, 0.7018]]}, "run_times": ["r²SCAN and HSE06 on the channel in our DFT code, 2 runs (3 to 12 atoms): 24 to 45 s each on 16 vCPUs (AMD EPYC, Intel Xeon).", "melt, quench and vibrations of the glass with PET-MAD, 6 runs (111 atoms): 1,550 to 1,617 s each on 4 vCPUs (AMD EPYC).", "r²SCAN relaxation of the glass in our DFT code, 6 runs (111 atoms): 179 to 303 s each on 16 vCPUs (AMD EPYC, Intel Xeon).", "levels of the glass in our DFT code, once with HSE06 and twice with dielectric-dependent PBE0, 6 runs (111 atoms): 250 to 359 s each on 16 vCPUs (AMD EPYC).", "melt and quench of the film with PET-MAD, 16 runs (144 atoms): 1,059 to 2,500 s each on 4 vCPUs (AMD EPYC, Intel Xeon).", "relaxation of the sheet on the film with PET-MAD and D3, 16 runs (180 atoms): 201 to 595 s each on 4 vCPUs (AMD EPYC, Intel Xeon).", "r²SCAN+rVV10 relaxation of the stack in our DFT code, 16 runs (180 atoms): 109 to 325 s each on 16 vCPUs (AMD EPYC, Intel Xeon)."]}